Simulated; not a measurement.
{"formula": "ErSb", "space_group": "Fm-3m", "property": "optical response and colour of a metal", "method": {"name": "r²SCAN+rVV10", "program": "our DFT code", "known_error": "In our tests on 21 metals, its reflectance near 633 nm missed the measured one by 4 percentage points in the median, but by 19 to 28 in copper, TiN and AuAl₂, and in an earlier test by 38 in VN."}, "notes": ["The spectrum is that of independent particles, without local fields or spin–orbit coupling. The free electrons' damping isn't calculated, but taken as 0.1 eV. The transitions between bands are smeared by 0.1 eV, and their lifetimes, which would smooth peaks and dips, are left out.", "A reflectance is a flat surface's at normal incidence, and the colour is that of its mirror reflection in daylight. They and ε are means over polarisations. The film is free-standing and has that mean ε, and the sunlight is AM1.5G. The sphere is far smaller than the wavelength, and a value for a range is a mean over photon energy.", "The 4f electrons of Er are held in the core, so every transition from or to them is missing.", "The lowest plasmon is taken as the first energy at which ε₁ rises through zero with an ε₂ under 2, or under 5 if that zero is sharp. The strongest peak of energy loss can lie far higher. Over 8 eV ε₁ often grazes zero, so the plasmon can be many eV wide, and another zero could have counted. Its energy hasn't been tested against measurement.", "The remaining notes are on the crystal's structure and ground state.", "Er is calculated as trivalent, with its 4f electrons held in the core, so their moment and levels are left out. Its PAW file is pslibrary's, regenerated with an added f projector that was set by agreement with VASP.", "The ground state's values with spin–orbit coupling are our DFT code's without it, plus the changes that VASP finds in r²SCAN, since our DFT code can't add it with our PAW files that hold 4f electrons in the core."], "structure": {"cell": {"a": 6.107}, "sites": [["Er", "4a", 0, 0, 0], ["Sb", "4b", 0.5, 0.5, 0.5]], "relaxed_in": "r²SCAN+rVV10", "starting_structure": "a measured one from the Crystallography Open Database"}, "values": {"unscreened_plasma_energy_of_free_electrons_eV": 2.44, "lowest_plasmon_eV": 15.57, "interband_onset_eV": null, "reflectance_percent": {"450 nm": 38, "550 nm": 39, "633 nm": 39, "650 nm": 40}, "permittivity_at_633_nm": {"ε1": 8.4, "ε2": 12}, "interband_ε2": {"0.5 eV": 4.2, "0.75 eV": 0.82, "1 eV": 7.3, "1.25 eV": 16, "1.5 eV": 14, "2 eV": 12, "3 eV": 11, "5 eV": 13}, "colour_CIELAB": {"L*": 69, "a*": 1, "b*": 1, "C*": 1}, "sunlight_absorbed_by_an_opaque_piece_percent": 60, "daylight_through_a_10_nm_film_percent": 35, "absorption_of_a_small_sphere_in_water_um2_per_um3": {"400 to 700 nm": 12, "700 to 1350 nm": 4.5}, "mean_interband_ε2_from_800_to_2500_nm": 8.4}, "ground_state": {"method": "r²SCAN+rVV10", "program": "our DFT code", "energy_above_hull_meV_per_atom": 0, "magnetic_order_without_4f_moments": "none"}, "notes_on_the_results": {"notes": ["The mean ε₁ first rises through zero at 0.61 eV, but with an ε₂ of 4.5 that is too damped to count as a plasmon. With such a loss a zero counts only if its width is under a fifth of its energy, and this one's width is 0.13 eV, which depends on the assumed damping. The lowest zero that is sharp, or has little loss, is the plasmon at 15.57 eV.", "Up to 8 eV, the mean ε₂ of the transitions between bands has local peaks of 16 at 1.3 eV, 13 at 4.9 eV and 8.0 at 7.4 eV. It is already over 1 at 0.3 eV, the lowest energy that is looked at, so no onset is given. A clear window, in which it stays under 1 just above the plasmon, is looked for only where the plasmon lies under 5 eV.", "Between 0.5 and 5 eV, a small sphere of it in water absorbs with its most prominent peak at 0.58 eV, where its cross-section for each volume is 11 μm² per μm³ and ε is −1.9 + 5.4i. By 5 eV that cross-section has risen further, to 40. The sphere's plasmon needs ε₁ near −3.5 and a small ε₂."]}, "run_times": {"this_property": ["Our DFT code, r²SCAN+rVV10 single point with independent-particle optics (2 atoms, 1,024 k-points, 22 empty bands): 16 s on 4 vCPUs (AMD EPYC)."]}}